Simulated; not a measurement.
{"formula": "Y2Co3Ni", "space_group": "R-3m", "property": "surface energy and work function", "of": {"face": "(0 1 -1 2)", "termination": "half a plane of CoNi, with Y at 0.86 Å beneath it as cut"}, "method": {"name": "r²SCAN on a slab", "program": "dft", "known_error": "In our r²SCAN tests on four faces of Fe and Ni, work functions were 0.25 to 1.0 eV too low, and Fe's mean surface energy matched measurement; other magnets' are untested."}, "notes": ["The slab was started in the crystal's magnetic order, and no other was tried at the face.", "The surface stress is rough: in our test on one face of a metal, it went from 0.8 to 1.9 N/m with the mesh and the thickness.", "The moments are sizes, for each element's outermost atoms, however deep those lie. Each is within a sphere whose radius is about 0.4 of its atom's shortest bond, so a change in that bond at the face changes the value by that alone.", "The cut leaves half of one plane on each side, and a face that ends in a whole plane can have very different values.", "The slab is bare and stoichiometric. A learned potential (PET-OMat) chose its cut and starting positions, from which r²SCAN relaxed it. A reconstruction may have been missed, and no other thickness was tried.", "The remaining notes are on the crystal's structure and ground state.", "r²SCAN puts the magnetic metals Cr, Fe and Co too low in energy beside many of their compounds, so one that has been made can seem unstable, most of all where that element is among its competing phases.", "r²SCAN can give a metal moments that are too large, or that the real one lacks, and can choose the wrong order."], "structure": {"cell": {"a": 4.932, "c": 13.248}, "sites": [["Y", "6c", 0, 0, 0.3806], ["Co", "9d", 0.5, 0, 0.5], ["Ni", "3a", 0, 0, 0]], "relaxed_in": "r²SCAN", "starting_structure": "a calculated one from the Alexandria database", "slab": {"atoms": 36, "thickness_A": 10.8, "surface_cell": {"a": 5.25, "b": 9.86, "gamma": 90.0}}}, "values": {"surface_energy_J_per_m2": 1.77, "work_function_eV": 3.29, "tensile_surface_stress_averaged_over_directions_N_per_m": 2.6, "outer_atoms_move_out_from_slab_middle_A": {"Ni": -0.34, "Co": -0.32}, "moment_within_spheres_of_topmost_atoms_μB": {"Co": 1.85}, "their_moment_within_spheres_in_the_crystal_μB": {"Co": 1.57}}, "ground_state": {"method": "r²SCAN", "program": "dft", "energy_above_hull_meV_per_atom": 33, "magnetic_order": "ferromagnetic"}, "notes_on_the_results": {"notes": ["The cut breaks 27.0 Y–Co (2.93 to 3.17 Å), 11.6 Y–Ni (2.92 Å), 7.7 Co–Co (2.47 Å), 7.7 Co–Ni (2.63 Å) and 7.7 Y–Y (3.11 to 3.16 Å) bonds per nm², for the two new faces together.", "Another cut of this face gives 1.76 J/m², as the mean of its two sides.", "Another cut of this face gives 1.73 J/m², as the mean of its two sides."]}, "run_times": {"this_property": ["The learned potential PET-OMat, first guess at the structure, which DFT may not use (6 atoms): 6 s on 4 vCPUs (AMD EPYC).", "The learned potential PET-OMat, screening and relaxations of candidate slabs, 3 runs (at most 96 atoms): from 43 s (1 face) to 6.1 min (12 faces) on 16 vCPUs, summing to 8.2 min.", "r²SCAN relaxation in a fixed cell, 7 runs (spin-polarised, cell with vacuum): from 29 s (18 atoms, 64 k-points, 4 steps) to 3.9 min (36 atoms, 35 k-points, 10 steps) on 16 vCPUs (AMD EPYC), summing to 12 min.", "r²SCAN single point, 14 runs (spin-polarised): from 21 s (6 atoms, 1,815 k-points) to 5.8 min (36 atoms, 64 k-points, cell with vacuum) on 16 vCPUs, summing to 22 min.", "Together these used 11 vCPU-hours.", "These runs were for 7 cuts of its faces together."]}}